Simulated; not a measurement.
{"formula": "Ba8Sb5S", "space_group": "I-4", "property": "Mössbauer parameters", "of": {"nucleus": "121Sb"}, "method": {"name": "r²SCAN+rVV10", "program": "dft", "known_error": "In our tests its isomer shifts missed 16 measured ones by 0.5 mm/s on average, and its quadrupole couplings missed 83 measured ones of various elements, three of them Sb's, by 10% in the median."}, "notes": ["The parameters are for atoms at rest. Velocities are for the γ ray of 37.13 keV. The coupling is eQVzz, for the ground level's tabulated quadrupole moment Q of −543 mb (Stone, IAEA, INDC(NDS)-0833, 2021). A site's number counts its element's sites in the structure's order.", "The isomer shift is against InSb, from the density at the nucleus by a straight line that is fitted to the measured shifts of 16 sites. In our tests that line put InSb itself at +0.47 mm/s, and not at zero. How well it ranks similar crystals hasn't been tested.", "Spin–orbit coupling is left out, which can move the gradients at and beside Sb. In our tests it moved some heavy elements' by next to nothing, and Bi's in Bi₂Se₃ by over half."], "caution": "Some of these results are doubtful; see the notes after them.", "structure": {"cell": {"a": 10.301, "c": 10.369}, "sites": [["Ba", "8g", 0.0688, 0.1899, 0.2994], ["Ba", "8g", 0.0733, 0.324, 0.9466], ["Sb", "2a", 0, 0, 0], ["Sb", "8g", 0.1249, 0.2496, 0.6242], ["S", "2c", 0, 0.5, 0.25]], "relaxed_in": "r²SCAN+rVV10", "starting_structure": "a guess, made by putting other elements into a known structure and scaling its cell"}, "values": {"sites": {"Sb1": {"isomer_shift_mm_per_s": 0.84, "quadrupole_coupling_mm_per_s": -2.01, "Vzz_1e21_V_per_m2": 4.59, "asymmetry": 0, "Vzz_axis": "along c"}, "Sb2": {"isomer_shift_mm_per_s": 0.95, "quadrupole_coupling_mm_per_s": -2.17, "Vzz_1e21_V_per_m2": 4.95, "asymmetry": 0.74, "Vzz_axis": "at right angles to c"}}, "mean_isomer_shift_mm_per_s": 0.93}, "ground_state": {"method": "r²SCAN+rVV10", "program": "dft", "energy_above_hull_meV_per_atom": 33, "magnetic_order": "none"}, "notes_on_the_results": {"notes": ["At Sb1, a coarser mesh of k-points changes the quadrupole coupling by 0.26 mm/s.", "By Löwdin's projections, Sb1's valence shell holds 1.54 s and 3.89 p electrons, of which the p orbital along the axis of Vzz holds 1.29 electrons, and the two across it 1.30 each on average; Sb2's valence shell holds 1.53 s and 3.92 p electrons, of which the p orbital along the axis of Vzz holds 1.29 electrons, and the two across it 1.31 each on average. These counts move charge from anions to cations, so they compare only between sites with like neighbours, and to about 0.03 electron. In our tests an imbalance of under 0.2 electron followed the gradient poorly. In a few test crystals an s electron was worth about −19 mm/s of shift, and a p electron +1.", "The remaining notes are on the crystal's structure and ground state.", "The ground state's Fermi level lies about 0.3 eV below a gap of about 1.2 eV, with 1 hole between them for every 14 atoms.", "Spin–orbit coupling takes the ground state's density of states at the Fermi level from 0.67 to 0.44 per eV per atom. So large a change may come from a sharp peak, and is then unreliable."]}, "run_times": {"this_property": ["r²SCAN+rVV10 single point with electric field gradients, 2 runs (14 atoms): 26 s (192 k-points) and 29 s (7×7×7 k-mesh) on 16 vCPUs (AMD EPYC).", "r²SCAN+rVV10 single point (14 atoms, 192 k-points): 32 s on 16 vCPUs (AMD EPYC).", "Together these used 23 vCPU-minutes."]}}